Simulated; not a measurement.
{"title": "A matched pair for the selective deposition of Ru: Ru(EtCp)₂, with SiMe₃(NMe₂) as the inhibitor, on oxidised Mo and on SiOCH", "precursor": "Ru(EtCp)₂ [bis(ethylcyclopentadienyl)ruthenium]", "inhibitor": "SiMe₃(NMe₂) [(dimethylamino)trimethylsilane]", "co-reactant": "H₂ [hydrogen]", "series": ["Selective deposition: Ru(EtCp)₂ [bis(ethylcyclopentadienyl)ruthenium], after SiMe₃(NMe₂) [(dimethylamino)trimethylsilane], on two surfaces. The first is each member in turn, and the second is methylated amorphous SiO₂ (a model of SiOCH), with 2.8 Si–CH₃ and 1.4 OH per nm²", "Selective deposition: Ru(EtCp)₂ [bis(ethylcyclopentadienyl)ruthenium], after each inhibitor, on two surfaces. The first is amorphous MoO₃ with 4.1 OH per nm² (a model of molybdenum's native oxide), and the second is methylated amorphous SiO₂ (a model of SiOCH), with 2.8 Si–CH₃ and 1.4 OH per nm²"], "method": "Plane-wave PAW DFT, on periodic slabs. Learned potentials quenched any glass and proposed the poses and paths, and r²SCAN+rVV10 refined the lowest, so it gives the structures, bond lengths and charges. The other functionals' energies are single points on those structures, with hybrids only where the slab has a gap. A lower pose or path may exist, and only a few sorts of first reaction were searched. On a layer those were up to three sorts at what is left of the surface, and one attack on the inhibitor.", "known_errors": "Such calculations failed our test of whether they predict a measured selectivity. A kinetic rule, which we fixed beforehand, turned their energies into a call of growth on one surface, on the other, or with no selectivity. It was right for 22 of 50 published cases (44%), where always saying “no selectivity” is right for 25. Of the 25 selective cases it got 6 and had 3 backwards, and it called 9 of the other 25 selective. Where all the functionals agreed it was right for 19 of 38. On 24 further cases it got 11, as does that same guess. This tests the slabs, the energies and that rule together, and says nothing of any one energy's accuracy. The simpler comparisons of rates that are given here weren't tested themselves, and neither they nor the methods' agreement should be read as a forecast of whether or where a film grows. Each surface is one small, ideal patch, which is taken to stay as it is. A rate is that of the most reactive site that was found, however scarce, so a face with few such sites can seem as reactive as one with many. Steps, grain boundaries, dirt, later reactions, the precursor's decomposition in the gas and the growth of nuclei are left out, so a ratio of first steps' rates isn't a film's selectivity. This method's transition states missed our check against measurements: r²SCAN+rVV10 put 18 of 19, mostly of small molecules on silicon and metals, lower against the gas than experiments do, and was off by 0.38 eV on average (76% of their mean size, or 3.7 decades in a rate at 250 °C), and rev-vdW-DF2 by 0.30 eV (59%). A second check judged r²SCAN+rVV10's mean errors by pass marks that we fixed beforehand. Its measurements are mostly of small molecules, and its desorptions mostly of weakly bound ones, near 200 K. The 55 free-energy barriers to desorption from metals were 22% off, mostly too high, which passes, but is no better than guessing one value for all (rev-vdW-DF2 was 30% off, mostly too low, and misses). Without Au and Ag r²SCAN+rVV10's error is 32%, which would miss. The 31 on bare oxides and graphite were 18% off, which passes (rev-vdW-DF2 was 29% off, and misses). The 20 prefactors of desorption were 1.5 decades off, mostly too high, which only just passes, but is no better than guessing one value for all. The 16 free-energy barriers to a first reaction on metals were 26% off, mostly too low, which misses (rev-vdW-DF2 was 26% off, mostly too low, and misses). The 14 free-energy barriers to a layer's decomposition on metals were 51% off, mostly too high, which misses, and is no better than guessing one value for all (rev-vdW-DF2 was 50% off, and misses). The worst was four times too high, in a perfect layer that left its fragments no free site, and 3 more layers gave no value. The 10 chances that a precursor reacts at a collision were 4.2 decades off, too high in 8, which misses, and is no better than guessing one value for all (rev-vdW-DF2 was 4.0 decades off, too high in 8, and misses). About half of those references are our estimates from the dose that saturates a face, whereas the calculation is for its best site. The 12 chances that H₂ or CH₄ reacts at a collision with a metal were 1.6 decades off, too high in 12, which passes (rev-vdW-DF2 was 1.0 decades off, too high in 10, and passes). The 43 full layers' densities were 27% off, which misses. On metals the outcome was right for 42 of 43 molecules that react on heating, and 18 of 27 that leave whole, which misses. Another 5 of its slowest cases hadn't ended. No rate was checked for a precursor of Mo, Ru or Hf, on a native oxide, or for any precursor on a layer. The SiOCH slab may not be in its lowest form. ", "definitions": "Energies are electronic ones, in eV, with no zero-point term. A binding energy, a top and a reaction energy count from the surface and the molecule apart, and are negative where they lie lower. A reaction's top is its highest saddle, or what stands in for one, and its products may lie higher still. Its barrier is that top above the whole molecule's bound state, as it's given. No barrier was searched between that state and the gas or a path's start, so the desorption barrier is taken as the binding's size. A reaction's values are those of the site where its path was followed, and its product may lie lower at another. A table of the fastest reaction's rates takes each method's own fastest at each temperature. But on a layer each reaction's way in from the gas was followed too, and gives the top where it's the harder step. A layer's loss counts from the intact layer, with any co-reactant apart. It's that of one of the better-held molecules, so a weaker one may go sooner, and the last ones later. A method that has no value for it is given r²SCAN+rVV10's in the fates. Those and the uptakes are a freshly dosed layer's, before any co-reactant. A star marks what is bound to the surface, and ·H a molecule or ligand that has taken up a hydrogen.", "rates": {"about": "Rates are by transition-state theory, from each named method's energies on r²SCAN+rVV10's structures, with a value for each temperature. The spread is the range of the methods' logarithms. rev-vdW-DF2 and optB88-vdW are close kin, so their agreement shows little. Gases are ideal, with their translation, rigid rotation, symmetry number and spin. Calculated vibrations are r²SCAN+rVV10's harmonic ones, of the whole molecule and of the surface's light atoms that it engages. A small imaginary one counts as real, and any under 50 cm⁻¹ is raised to that. Estimated vibrations come from a rule of ours, which turns a gas's rigid motions into soft vibrations and is fitted to calculated ones, so their prefactors are only typical ones. On 919 calculated states, most of them outside that fit, it misses the free energy's thermal part by 12% on average (about 13-fold in a rate at 280 °C), and by far more with bulky ligands, so it's shifted to match a like calculated state where there is one. For a bulky precursor that is bonded or reacting on an insulator's layer, that shift instead comes from fits of ours to how tightly its structure is held, made on about 4,000 calculated states. With each face left out in turn, they miss those states' thermal part by 5% on average (about threefold in a rate at 250 °C). They're less sure in the most crowded states, and at a top that is no saddle. Every site is taken to cover 0.2 nm², to match the calculated one, to ignore its neighbours and to trap each molecule that strikes it while it's empty. Desorption follows from that by detailed balance. “At once” marks a constant over kT/h, about 10¹³ s⁻¹, where this theory fails and no spread is given. A reaction's rate is how fast an unreacted site is converted for good, if that were its only reaction. A product can fall back until its by-product leaves, or until a further step uses it up, which is assumed to take a second. Only the time that a site spends unreacted is counted, so a rate can exceed that step's. A layer's group that leaves as a molecule counts as lost only once it's in the gas. The rate includes the wait for a molecule, so it can't exceed the collisions, and methods that all reach that limit may still differ on the barrier. Tunnelling, other conformers and a weakly bound molecule's free gliding are left out, so the spread isn't the whole error. These are single steps on an ideal face, and not rates of growth.", "celsius": [150, 250, 350], "pressures_Pa": {"precursor": 10, "inhibitor": 100, "co-reactant": 100}}, "surfaces": {"oxidised Mo": {"is": "amorphous MoO₃ with 4.1 OH per nm² (a model of molybdenum's native oxide)", "note": "This is one patch of 1.5 nm² of one glass, whose sites differ from each other and from other patches'. It has a hollow about 5 Å deep. All of its Mo is Mo(VI), where a real native oxide has lower oxides and the metal beneath it, which can take or give electrons.", "slab's_band_edges_from_the_vacuum_eV": {"r²SCAN+rVV10": {"highest_filled": -8.36, "lowest_empty": -6.07}, "HSE06-D3(BJ)": {"highest_filled": -9.15, "lowest_empty": -5.84}}}, "SiOCH": {"is": "methylated amorphous SiO₂ (a model of SiOCH), with 2.8 Si–CH₃ and 1.4 OH per nm²", "note": "This is one patch of 1.5 nm² of one glass, whose sites differ from each other and from other patches'. It has strained small rings, and hollows about 5 Å deep. Its methyls are all on top, where a real low-k film also has them inside, and often pores.", "slab's_band_edges_from_the_vacuum_eV": {"r²SCAN+rVV10": {"highest_filled": -7.73, "lowest_empty": -1.43}, "HSE06-D3(BJ)": {"highest_filled": -8.57, "lowest_empty": -1.24}}}}, "precursor_on_the_clean_surfaces": {"oxidised Mo": {"cell": "1.46 nm², 105 atoms before the gas, 1×1 k-points and 540 eV", "doubts": ["Some of these results are doubtful; see the notes after them."], "whole_molecule": {"held_by": "its charge, as an ion, with no bond or hydrogen bond, going by distances", "shortest_distances_Å": {"its H to the face's Mo": 3.08}, "bader_charge_of_the_bound_molecule_e": 0.97, "binding_energy_eV": {"r²SCAN+rVV10": -1.49, "rev-vdW-DF2": -1.18, "optB88-vdW": -1.64, "HSE06-D3(BJ)": -1.62, "spread": "0.46 eV (31%)"}, "vibrations": "calculated", "desorption": {"log10_prefactor_per_second_at_250_C": 16.7, "log10_rate_constant_per_second": {"r²SCAN+rVV10": [0.5, 3.7, 5.7], "rev-vdW-DF2": [4.2, 6.6, 8.2], "optB88-vdW": [-1.2, 2.2, 4.5], "HSE06-D3(BJ)": [-1.1, 2.4, 4.6], "spread": [5.4, 4.4, 3.7]}}}, "fastest_reaction_by_r²SCAN+rVV10_at_250_C": {"equation": "O–H* + Ru(EtCp)₂ → O–Ru(EtCp)* + EtCpH", "sort": "exchange of its EtCp with the face's O–H", "lengths_at_its_top_Å": {"O–H, parting": 2.06, "H–C, forming": 1.11, "Ru–O, forming": 2.85}, "reaction_energy_with_the_by_product_in_the_gas_eV": {"r²SCAN+rVV10": 0.47, "rev-vdW-DF2": 0.59, "optB88-vdW": 0.31, "HSE06-D3(BJ)": 0.58, "spread": "0.28 eV (60%)"}, "desorption_barrier_of_the_by_product_eV": {"r²SCAN+rVV10": 1.32, "rev-vdW-DF2": 1.26, "optB88-vdW": 1.45, "HSE06-D3(BJ)": 1.18, "spread": "0.27 eV (20%)"}, "vibrations": "calculated", "log10_prefactor_per_second_at_250_C": 11.7}, "note_on_the_rates": "They take the molecule to wait as the bound ion, whose coverage isn't known. An empty site's rate, which is an upper limit, has a log10 of -0.9 at 250 °C in r²SCAN+rVV10.", "other_reactions": [{"equation": "Ru(EtCp)₂ → C₁₄H₁₇Ru* + H*, by C–H scission", "doubts": ["Some of these results are doubtful; see the notes after them."], "r²SCAN+rVV10": {"reaction_energy_eV": -1.27}, "notes_on_the_results": {"doubts": ["Another proposed path, which might be lower, came to nothing in DFT."]}}], "notes_on_the_results": {"doubts": ["In r²SCAN+rVV10 both the bound molecule and the face have gained spin, so an electron has probably moved between them, and the binding includes that.", "The bound molecule is an ion, with a Bader charge of +1.0 e and no bond to the face.", "D3's coefficients for Mo switch near these structures, by a step of about 0.18 eV for each such atom, so HSE06-D3(BJ)'s values are less sure.", "The program warned of the electronic state or energy of the bound molecule (changed order)."]}}, "SiOCH": {"cell": "1.45 nm², 109 atoms before the gas, 1×1 k-points and 540 eV", "whole_molecule": {"held_by": "no bond or hydrogen bond, going by distances", "shortest_distances_Å": {"its C to the face's H": 2.1}, "bader_charge_of_the_bound_molecule_e": 0.03, "binding_energy_eV": {"r²SCAN+rVV10": -0.84, "rev-vdW-DF2": -0.77, "optB88-vdW": -1.1, "HSE06-D3(BJ)": -0.97, "ωB97M-V": -0.9, "spread": "0.33 eV (39%)"}, "vibrations": "calculated", "desorption": {"log10_prefactor_per_second_at_250_C": 17.3, "log10_rate_constant_per_second": {"r²SCAN+rVV10": [8.6, 10.3, 11.4], "rev-vdW-DF2": [9.3, 10.9, 11.9], "optB88-vdW": [5.5, 7.8, 9.3], "HSE06-D3(BJ)": [7.0, 9.0, 10.3], "ωB97M-V": [7.8, 9.6, 10.8], "spread": [3.8, 3.1, 2.6]}}}, "fastest_reaction_by_r²SCAN+rVV10_at_250_C": {"equation": "O–H* + Ru(EtCp)₂ → O–Ru(EtCp)* + EtCpH", "doubts": ["Some of these results are doubtful; see the notes after them."], "sort": "exchange of its EtCp with the face's O–H", "lengths_at_its_top_Å": {"O–H, parting": 1.24, "H–C, forming": 1.35, "Ru–O, forming": 2.17}, "reaction_energy_with_the_by_product_in_the_gas_eV": {"r²SCAN+rVV10": 1.98, "rev-vdW-DF2": 1.89, "optB88-vdW": 1.57, "HSE06-D3(BJ)": 1.96, "ωB97M-V": 2.02, "spread": "0.45 eV (23%)"}, "desorption_barrier_of_the_by_product_eV": {"r²SCAN+rVV10": 1.73, "rev-vdW-DF2": 1.62, "optB88-vdW": 1.71, "HSE06-D3(BJ)": 1.57, "ωB97M-V": 1.57, "spread": "0.16 eV (9%)"}, "vibrations": "calculated", "log10_prefactor_per_second_at_250_C": 12.2, "notes_on_the_results": {"doubts": ["A stretch of its way has no located saddle, and a higher one may lie there."]}}}}, "inhibitor_on_the_clean_surfaces": {"oxidised Mo": {"cell": "1.46 nm², 105 atoms before the gas, 1×1 k-points and 540 eV", "doubts": ["Some of these results are doubtful; see the notes after them."], "whole_molecule": {"held_by": "its charge, as an ion, with no bond or hydrogen bond, going by distances", "shortest_distances_Å": {"its H to the face's O": 2.26}, "its_most_stretched_bond": "Si–N, by 6%", "bader_charge_of_the_bound_molecule_e": 0.95, "binding_energy_eV": {"r²SCAN+rVV10": -1.09, "rev-vdW-DF2": -0.82, "optB88-vdW": -1.12, "HSE06-D3(BJ)": -1.23, "spread": "0.41 eV (38%)"}, "vibrations": "calculated", "desorption": {"log10_prefactor_per_second_at_250_C": 16.6, "log10_rate_constant_per_second": {"r²SCAN+rVV10": [5.0, 7.2, 8.7], "rev-vdW-DF2": [8.2, 9.8, 10.9], "optB88-vdW": [4.5, 6.9, 8.4], "HSE06-D3(BJ)": [3.2, 5.8, 7.5], "spread": [5.0, 4.0, 3.4]}}}, "fastest_reaction_by_r²SCAN+rVV10_at_250_C": {"equation": "O–H* + SiMe₃(NMe₂) → O–SiMe₃* + HNMe₂", "doubts": ["Some of these results are doubtful; see the notes after them."], "sort": "exchange of its NMe₂ with the face's O–H", "lengths_at_its_top_Å": {"O–H, parting": 2.07, "H–N, forming": 1.02, "Si–O, forming": 1.92}, "vibrations": "calculated and estimated", "log10_prefactor_per_second_at_250_C": 10.1, "notes_on_the_results": {"doubts": ["A constrained structure stands in for its transition state, so its rate is rough."]}}, "other_reactions": [{"equation": "SiMe₃(NMe₂) → SiMe₃* + NMe₂*", "r²SCAN+rVV10": {"reaction_energy_eV": -1.36}}], "notes_on_the_results": {"doubts": ["In r²SCAN+rVV10 both the bound molecule and the face have gained spin, so an electron has probably moved between them, and the binding includes that.", "The bound molecule is an ion, with a Bader charge of +0.9 e and no bond to the face.", "The search for poses also met a reacted state at about -2.8 eV in r²SCAN+rVV10, below the bound molecule and every product on the surface that is given. No path to it is given, so the molecule may be held more firmly than these values and rates suggest.", "D3's coefficients for Mo switch near these structures, by a step of about 0.17 eV for each such atom, so HSE06-D3(BJ)'s values are less sure.", "The program warned of the electronic state or energy of the bound molecule (changed order)."]}}, "SiOCH": {"cell": "1.45 nm², 109 atoms before the gas, 1×1 k-points and 540 eV", "whole_molecule": {"held_by": "1 hydrogen bond between its N and the face's H", "shortest_distances_Å": {"its N to the face's H": 1.68}, "bader_charge_of_the_bound_molecule_e": 0.08, "binding_energy_eV": {"r²SCAN+rVV10": -0.84, "rev-vdW-DF2": -0.79, "optB88-vdW": -0.98, "HSE06-D3(BJ)": -0.88, "ωB97M-V": -0.82, "spread": "0.19 eV (23%)"}, "vibrations": "calculated", "desorption": {"log10_prefactor_per_second_at_250_C": 18.2, "log10_rate_constant_per_second": {"r²SCAN+rVV10": [9.3, 11.0, 12.2], "rev-vdW-DF2": [9.9, 11.5, 12.6], "optB88-vdW": [7.6, 9.7, 11.0], "HSE06-D3(BJ)": [8.8, 10.6, 11.8], "ωB97M-V": [9.5, 11.2, 12.3], "spread": [2.3, 1.8, 1.6]}}}, "fastest_reaction_by_r²SCAN+rVV10_at_250_C": {"equation": "O–H* + SiMe₃(NMe₂) → O–SiMe₃* + HNMe₂", "sort": "exchange of its NMe₂ with the face's O–H", "lengths_at_its_top_Å": {"O–H, parting": 1.65, "H–N, forming": 1.05, "Si–O, forming": 2.31}, "desorption_barrier_of_the_by_product_eV": {"r²SCAN+rVV10": 0.41, "rev-vdW-DF2": 0.4, "optB88-vdW": 0.57, "HSE06-D3(BJ)": 0.46, "ωB97M-V": 0.45, "spread": "0.17 eV (41%)"}, "vibrations": "calculated", "log10_prefactor_per_second_at_250_C": 11.9}}}, "inhibitor_layers": {"oxidised Mo": {"form": "a layer of SiC₃H₉ from SiMe₃(NMe₂), held by Si–O bonds, in place of some of the face's H (SiMe₃(NMe₂) + H* → SiC₃H₉* + C₂H₇N)", "doubts": ["Some of these results are doubtful; see the notes after them."], "molecules_in_the_cell": 4, "molecules_per_nm2": 2.7, "height_Å": 2.9, "bonds_to_the_face": {"Si–O": {"for_each_molecule": 1.0, "mean_Å": 1.69}}, "share_of_the_face_hidden_from_above": 0.79, "widest_opening_from_above_Å": 2.3, "widest_opening_with_one_missing_Å": 6.2, "face's_protons_left_in_the_cell": {"O–H": 2}, "energy_of_adding_the_first_eV": {"r²SCAN+rVV10": -1.19, "rev-vdW-DF2": -1.15, "optB88-vdW": -1.31, "HSE06-D3(BJ)": -1.13, "ωB97M-V": -1.03, "spread": "0.28 eV (24%)"}, "loss_by_heat": {"equation": "C₃H₉OSi* + H* → C₃H₁₀OSi", "doubts": ["Its top is the highest structure on the lowest way through all that DFT's search calculated, and may be no true saddle.", "Some of these results are doubtful; see the notes after them."], "reaction_energy_with_the_by_product_in_the_gas_eV": {"r²SCAN+rVV10": 1.15, "rev-vdW-DF2": 0.92, "optB88-vdW": 1.21, "HSE06-D3(BJ)": 0.83, "ωB97M-V": 1.19, "spread": "0.38 eV (33%)"}, "vibrations": "calculated and estimated", "log10_rate_per_molecule_per_second": {"r²SCAN+rVV10": [0.0, 2.6, 4.3], "rev-vdW-DF2": [1.1, 3.5, 5.1], "optB88-vdW": [1.0, 3.3, 5.0], "HSE06-D3(BJ)": [3.9, 5.7, 7.0], "ωB97M-V": [-0.5, 2.2, 4.0], "spread": [4.4, 3.5, 3.0]}, "notes_on_the_results": {"doubts": ["An approximate top stands in for its transition state, so its rate is rough.", "D3's coefficients for Mo switch near these structures, by a step of about 0.17 eV for each such atom, so HSE06-D3(BJ)'s values are less sure.", "The step C₃H₉OSi* + H* → C₃H₁₀OSi uses up a cell's 2 remaining acidic H, so by itself it can take at most 2 of its 4 molecules, and only thins the layer.", "The layer is crowded, in that its weakest molecule gains 0.5 eV less than a lone one in r²SCAN+rVV10. Any one molecule's loss can relieve that, so a fast loss may only thin the layer."]}}, "loss_by_H₂": {"equation": "C₃H₉OSi* + H₂ → C₃H₁₀OSi + H*", "doubts": ["Some of these results are doubtful; see the notes after them."], "reaction_energy_with_the_by_product_in_the_gas_eV": {"r²SCAN+rVV10": 1.48, "rev-vdW-DF2": 1.36, "optB88-vdW": 1.63, "HSE06-D3(BJ)": 0.96, "ωB97M-V": 1.3, "spread": "0.67 eV (45%)"}, "vibrations": "calculated", "log10_rate_per_molecule_per_second": {"r²SCAN+rVV10": [-12.6, -9.5, -7.4], "rev-vdW-DF2": [-12.0, -9.0, -7.0], "optB88-vdW": [-12.2, -9.2, -7.2], "HSE06-D3(BJ)": [-9.3, -6.8, -5.2], "spread": [3.3, 2.7, 2.2]}, "notes_on_the_results": {"doubts": ["A stretch of its way has no located saddle, and a higher one may lie there.", "D3's coefficients for Mo switch near these structures, by a step of about 0.17 eV for each such atom, so HSE06-D3(BJ)'s values are less sure.", "The layer is crowded, in that its weakest molecule gains 0.5 eV less than a lone one in r²SCAN+rVV10. Any one molecule's loss can relieve that, so a fast loss may only thin the layer."]}}, "notes_on_the_results": {"doubts": ["D3's coefficients for Mo switch near these structures, by a step of about 0.17 eV for each such atom, so HSE06-D3(BJ)'s values are less sure."]}}, "SiOCH": {"form": "a layer of SiC₃H₉ from SiMe₃(NMe₂), held by Si–O bonds, in place of some of the face's H (SiMe₃(NMe₂) + H* → SiC₃H₉* + C₂H₇N)", "doubts": ["Some of these results are doubtful; see the notes after them."], "molecules_in_the_cell": 1, "molecules_per_nm2": 0.7, "height_Å": 3.1, "bonds_to_the_face": {"Si–O": {"for_each_molecule": 1.0, "mean_Å": 1.65}}, "share_of_the_face_hidden_from_above": 0.2, "widest_opening_from_above_Å": 10.4, "face's_protons_left_in_the_cell": {"O–H": 1}, "energy_of_adding_the_first_eV": {"r²SCAN+rVV10": -1.0, "rev-vdW-DF2": -0.94, "optB88-vdW": -1.09, "HSE06-D3(BJ)": -1.1, "ωB97M-V": -1.03, "spread": "0.16 eV (16%)"}, "loss_by_H₂": {"equation": "C₃H₉Si* + H₂ → C₃H₁₀Si + H*", "reaction_energy_with_the_by_product_in_the_gas_eV": {"r²SCAN+rVV10": 1.37, "rev-vdW-DF2": 1.31, "optB88-vdW": 1.5, "HSE06-D3(BJ)": 1.38, "ωB97M-V": 1.38, "spread": "0.19 eV (14%)"}, "vibrations": "calculated", "log10_rate_per_molecule_per_second": {"r²SCAN+rVV10": [-27.3, -21.4, -17.4], "rev-vdW-DF2": [-26.5, -20.7, -16.8], "optB88-vdW": [-27.1, -21.2, -17.2], "HSE06-D3(BJ)": [-27.5, -21.5, -17.5], "ωB97M-V": [-28.8, -22.6, -18.4], "spread": [2.3, 1.9, 1.6]}}, "notes_on_the_results": {"doubts": ["The layer that we call full hides 20% of the face, not counting the face's own groups, and has an opening 10.4 Å wide. One more molecule can be added, and only our criterion on its energy stops the layer there."]}}}, "precursor_on_a_full_layer": {"oxidised Mo": {"note": "These take the layer as given, though r²SCAN+rVV10 doesn't show it to stay at 250 or 350 °C.", "cell": "1.46 nm², with 153 atoms in the slab and its layer, 1×1 k-points and a cutoff of 540 eV", "doubts": ["Some of these results are doubtful; see the notes after them."], "whole_molecule": {"held_by": "no bond or hydrogen bond, going by distances", "shortest_distances_Å": {"its Ru to an inhibitor's H": 2.99}, "height_of_its_Ru_above_the_undisturbed_layer's_highest_heavy_atom_Å": 1.5, "bader_charge_of_the_bound_molecule_e": 0.02, "binding_energy_eV": {"r²SCAN+rVV10": -0.78, "rev-vdW-DF2": -0.69, "optB88-vdW": -1.02, "HSE06-D3(BJ)": -0.87, "spread": "0.33 eV (42%)"}, "vibrations": "estimated", "desorption": {"log10_prefactor_per_second_at_250_C": 18.2, "log10_rate_constant_per_second": {"r²SCAN+rVV10": [10.3, 11.8, 12.8], "rev-vdW-DF2": [11.3, 12.6, "at once"], "optB88-vdW": [7.4, 9.5, 10.9], "HSE06-D3(BJ)": [9.2, 10.9, 12.1], "spread": [3.9, 3.1, null]}}}, "other_reactions": [{"equation": "O–H* + Ru(EtCp)₂ → O–Ru(EtCp)* + EtCpH", "doubts": ["Some of these results are doubtful; see the notes after them."], "r²SCAN+rVV10": {"reaction_energy_with_the_by_product_in_the_gas_eV": 1.51}, "notes_on_the_results": {"doubts": ["Its saddle wasn't followed down to the reactants and the products.", "The search drew one of the face's own O atoms 2.6 Å up, and the energies include that. No barrier to that was calculated.", "The search drew one of the face's own O atoms 2.6 Å up in the products, and the energies include that. No barrier to that was calculated."]}}], "notes_on_the_results": {"doubts": ["D3's coefficients for Mo switch near these structures, by a step of about 0.17 eV for each such atom, so HSE06-D3(BJ)'s values are less sure."]}}, "SiOCH": {"cell": "1.45 nm², with 121 atoms in the slab and its layer, 1×1 k-points and a cutoff of 540 eV", "whole_molecule": {"held_by": "no bond or hydrogen bond, going by distances", "shortest_distances_Å": {"its C to the face's H": 2.61}, "height_of_its_Ru_above_the_undisturbed_layer's_highest_heavy_atom_Å": 0.3, "bader_charge_of_the_bound_molecule_e": 0.01, "binding_energy_eV": {"r²SCAN+rVV10": -0.72, "rev-vdW-DF2": -0.67, "optB88-vdW": -0.98, "HSE06-D3(BJ)": -0.82, "ωB97M-V": -0.82, "spread": "0.31 eV (43%)"}, "vibrations": "estimated", "desorption": {"log10_prefactor_per_second_at_250_C": 18.2, "log10_rate_constant_per_second": {"r²SCAN+rVV10": [10.9, 12.4, "at once"], "rev-vdW-DF2": [11.6, 12.9, "at once"], "optB88-vdW": [7.9, 9.9, 11.2], "HSE06-D3(BJ)": [9.7, 11.4, 12.5], "ωB97M-V": [9.7, 11.4, 12.5], "spread": [3.7, 3.0, null]}}}, "fastest_reaction_by_r²SCAN+rVV10_at_250_C": {"equation": "O–H* + Ru(EtCp)₂ → O–Ru(EtCp)* + EtCpH", "sort": "exchange of its EtCp with the face's O–H", "lengths_at_its_top_Å": {"O–H, parting": 1.26, "H–C, forming": 1.35, "Ru–O, forming": 2.14}, "reaction_energy_with_the_by_product_in_the_gas_eV": {"r²SCAN+rVV10": 2.46, "rev-vdW-DF2": 2.47, "optB88-vdW": 2.09, "HSE06-D3(BJ)": 2.47, "ωB97M-V": 2.47, "spread": "0.38 eV (15%)"}, "desorption_barrier_of_the_by_product_eV": {"r²SCAN+rVV10": 1.43, "rev-vdW-DF2": 1.43, "optB88-vdW": 1.5, "HSE06-D3(BJ)": 1.28, "ωB97M-V": 1.28, "spread": "0.22 eV (15%)"}, "vibrations": "estimated", "log10_prefactor_per_second_at_250_C": 12.8}}}, "precursor_on_a_layer_with_one_molecule_missing": {"SiOCH": "The cell holds one molecule, so this is the clean surface."}, "comparison": {"about": "These are calculated steps on ideal slabs, and no forecast of whether or where a film grows, even where the methods agree. A rule that we built on such steps called 22 of 50 published cases of selective deposition rightly (44%), where always saying “no selectivity” gets 25. What follows comes from the same states as the rates above. The precursor's uptake is how often an empty site gains it for at least a second. Where the bound molecule stays that long, every collision is assumed to count, less any that a calculated saddle before that state turns back. Otherwise it's the collisions times the chance of its likeliest reaction that leaves its central atom there. It has a range where a product can fall back or carry that atom off, or where the whole molecule, if it ignored its neighbours, would fill most sites but leaves within a second, as the further step that uses that state up takes a second or no time. Where r²SCAN+rVV10 has a by-product leave within that second, its calculated exit is the further step, and gives no range. By our own criterion the inhibitor stays where a lone molecule takes the layer's form within 100 s at 100 Pa, and then can't return to the gas within a second. A form that loses an H to a metal, or an acidic one to a bare metallic nitride's N or a metal's adsorbed O (whose hop to the metal is assumed), stays instead unless it's over 0.2 eV uphill in free energy, with that H adsorbed or gone as H₂ at 0.1 Pa, and always where we lack the H's energy. The layer is then taken to be complete, unless heat removes one of its molecules, or takes one over the top of a scission on a metal (other than a β hydrogen's), within a second, which may only thin it, and the precursor then has no rate. Nor has it where a form that wouldn't last crosses such a top, or loses one of two fragments other than H, sooner than it returns to the gas. Otherwise, where no form stays the surface is taken to be clean, though a few molecules may still break there, and where only another form does, whose layer wasn't calculated, the precursor has no rate. A layer is full by our own cut-off on what a further molecule gains, and a missing molecule's site is as it was before the inhibitor came. Further bonds, cross-links and reactions of a molecule's leftover ligands are left out, and only a few sorts of loss were searched. A form that has given off a by-product is assumed not to return, though on a hydroxylated oxide it might, by taking a neighbouring OH's proton.", "the_inhibitor's_fate": {"oxidised Mo": {"r²SCAN+rVV10": ["stays", "is thinned by heat", "is thinned by heat"], "rev-vdW-DF2": ["is thinned by heat", "is thinned by heat", "is thinned by heat"], "optB88-vdW": ["is thinned by heat", "is thinned by heat", "is thinned by heat"], "HSE06-D3(BJ)": ["is thinned by heat", "is thinned by heat", "is thinned by heat"]}, "SiOCH": {"note": "These leave out its decomposition, which has no calculated rate.", "r²SCAN+rVV10": ["stays", "stays", "stays"], "rev-vdW-DF2": ["stays", "stays", "stays"], "optB88-vdW": ["stays", "stays", "stays"], "HSE06-D3(BJ)": ["stays", "stays", "stays"], "ωB97M-V": ["stays", "stays", "stays"]}}, "log10_of_the_precursor's_uptake_on_oxidised Mo_over_that_on_SiOCH": {"without the inhibitor": {"r²SCAN+rVV10": ["13.5 to 22.8", "13.6 to 18.6", 10.7], "rev-vdW-DF2": ["12.2 to 22.0", 11.4, 8.9], "optB88-vdW": ["14.4 to 18.1", "11.8 to 14.7", 9.2], "HSE06-D3(BJ)": ["19.5 to 22.8", "13.1 to 18.4", 10.6], "spread": [7.3, 7.2, 1.8]}}, "at_250_C": {"the inhibitor": "By r²SCAN+rVV10, on oxidised Mo the inhibitor is thinned by heat, and on SiOCH it stays. On oxidised Mo the inhibitor's own barrier is rough, as its top is no saddle. On oxidised Mo heat removes a better-held molecule of the layer in very roughly 10^-3 s (C₃H₉OSi* + H* → C₃H₁₀OSi, +1.2 eV), but that uses up the acidic H, and so only thins it. What that leaves can differ from the calculated gap. On SiOCH one more molecule would still lower the free energy, by about 0.4 eV, so a real layer may be denser, and may block better. On SiOCH the layer that we call full hides only 20% of the face, not counting any groups of the face's own. On SiOCH no rate is given for the layer's loss by heat.", "without the inhibitor": "By r²SCAN+rVV10, on oxidised Mo the precursor is taken up by reacting (O–H* + Ru(EtCp)₂ → O–Ru(EtCp)* + EtCpH), at about 10^-1 s⁻¹, or at about 10^4 s⁻¹ if the whole molecule, which is held as an ion, perhaps only one to a cell, but leaves within a second, is used up at once. On SiOCH the precursor is taken up by reacting (O–H* + Ru(EtCp)₂ → O–Ru(EtCp)* + EtCpH), at under 10^-10 s⁻¹. On SiOCH part of that reaction's way has no calculated top, so the rate may be too high. Its calculated uptake is at least tenfold faster on oxidised Mo by all 4 methods."}}, "run_times": {"about": "Measured hours of all the calculations that this pair draws on, most of which other records share. A card is a GPU.", "programs": ["dft", "dft", "PET-MAD-S 1.6.0", "dft-python", "simple-dftd3 1.7"], "r²SCAN+rVV10": {"core_hours": 2502.43, "card_hours": 1.58}, "rev-vdW-DF2": {"core_hours": 62.87}, "optB88-vdW": {"core_hours": 83.4}, "HSE06-D3(BJ)": {"core_hours": 292.0, "card_hours": 0.37}, "ωB97M-V": {"core_hours": 102.03, "card_hours": 0.51}, "searches, and other runs": {"core_hours": 736.82, "card_hours": 0.39}}}